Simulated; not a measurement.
{"material": "amorphous Mg₀.₇Ga₀.₃O₁.₁₅ on 3C-SiC", "family": "amorphous insulators on silicon, germanium and other cubic channels", "design": {"channel": "3C-SiC", "host": "Mg", "guest": "Ga", "share": 0.3, "nitrogen": 0}, "what": "one periodic stack of amorphous Mg₀.₇Ga₀.₃O₁.₁₅ and 3C-SiC(001), with two interfaces", "formula": "Ga14Mg33C60O74Si70", "method": "A stack is periodic, with two abrupt interfaces on 3C-SiC(001), and has no native oxide, interlayer, hydrogen or fixed charge. Both of the channel's faces end in Si. The insulator has just enough extra anions to take the electrons of the faces' cut bonds. The insulator was melted and quenched between the faces by the learned potential PET-MAD, with every mass set to 25 u, under restraints that keep the channel whole, its back bonds free of anions, the anions apart and the film unpolarised. Then r²SCAN relaxed it for up to about eight steps at one k-point, with the channel's inner planes held, and lined up the two sides by the potentials at their atoms. The insulator's edges are medians over 6 cells of the glass alone, which PET-MAD quenched and r²SCAN relaxed. They are from PBE0 with 1/ε∞ of exact exchange, in one snapshot of PET-MAD's zero-point and 300 K vibrations. The channel's edges are HSE06's at r²SCAN's lattice, with the valence edge raised as spin–orbit coupling raises r²SCAN's. The code is our DFT code, but for the channel's lattice and spin–orbit shift and the glass's ε∞, which are VASP's.", "check_against_measurements": {"summary": "This method failed its check, against internal photoemission from one group on 12 channels and photoemission from seven groups on silicon. Between channels, a change in the insulator's conduction edge over the channel's valence edge was 0.68 eV off (root mean square), where 0.5 was allowed and predicting no change gives 0.70. A change of insulator was 0.69 eV off for electrons, against 0.64, and 0.87 for holes, against 0.92. Without silica, both were about twice as far off as predicting no change. Against internal photoemission, the conduction edges of insulators other than silica lay 0.5 eV too low on silicon, on average, and 0.5 eV too high on germanium. Barriers for holes were 0.7 eV too high on average, and Al₂O₃'s and HfO₂'s on silicon 0.9 to 2.3 eV too high. Nine of the alloy channels weren't compared, SiGe among them. The channel's gap, which the barrier for electrons subtracts, is unchecked, as are the density, the permittivity and the bonds.", "properties": {}}, "caveats": ["The potential feels no long-range field, and it sets where the ions near the interface end up, and so the interface's dipole. Melting eight pairs again in r²SCAN moved their mean barriers by up to 0.7 eV, and the standard errors leave that out.", "A stack has a gap if r²SCAN gives it over 0.3 eV at its one k-point. The others are averaged in, and the mean is unsound if they are the majority.", "By our own rule, a cell is partly crystallised if its cations' strongest Bragg peak is over half a perfect crystal's. Glassy ones have 0.15 to 0.4 of it, and some lie between.", "The hybrid's gaps of these glasses can miss those of real films by about 2 eV either way. Silica's is 9.9 eV against a measured 8.9 (Afanas'ev and Stesmans, 2000)."], "this_stack": {"electron_barrier_ev": 2.12, "hole_barrier_ev": 1.003, "r2scan_gap_at_one_k_point_ev": 2.177}, "mean_of_all_stacks": {"electron_barrier_ev": 2.11, "hole_barrier_ev": 1.013, "percent_with_a_gap": 100.0}, "partly_crystallised": false, "strongest_bragg_peak_of_the_cations": 0.236, "mean_atom_of_the_channel_faces": {"bonds_to_insulator_anions": 2.0, "bonds_to_insulator_cations": 0.05, "bonds_along_the_face": 0.0, "share_with_under_four_bonds": 0.0}, "largest_force_left_ev_angstrom": 0.089, "quench_ps": 14.4, "structure_from_learned_potential": {"lattice_angstrom": [[8.708, 4.354, 0.0], [-4.354, 8.708, 0.0], [0.0, 0.0, 30.608]], "sites_fractional": [["Si", 0.9752, 0.0021, 0.4275], ["Si", 0.3267, 0.1053, 0.4303], ["Si", 0.1664, 0.4029, 0.4348], ["Si", 0.5203, 0.5002, 0.4256], ["Si", 0.4243, 0.7967, 0.4309], ["Si", 0.6977, 0.8997, 0.4194], ["Si", 0.6115, 0.2011, 0.418], ["Si", 0.886, 0.2964, 0.4187], ["Si", 0.7997, 0.5993, 0.4207], ["Si", 0.0743, 0.7093, 0.4348], ["C", 0.2472, 0.253, 0.398], ["C", 0.3514, 0.9468, 0.3954], ["C", 0.4534, 0.648, 0.3925], ["C", 0.554, 0.3528, 0.3882], ["C", 0.6514, 0.0494, 0.386], ["C", 0.7502, 0.7496, 0.3875], ["C", 0.8464, 0.4496, 0.3868], ["C", 0.9443, 0.147, 0.3881], ["C", 0.0445, 0.8541, 0.3942], ["C", 0.1468, 0.5565, 0.3969], ["Si", 0.1011, 0.199, 0.3566], ["Si", 0.1988, 0.8997, 0.3582], ["Si", 0.298, 0.6006, 0.3582], ["Si", 0.3964, 0.3024, 0.3565], ["Si", 0.4961, 0.9982, 0.3546], ["Si", 0.5983, 0.6987, 0.3541], ["Si", 0.6994, 0.4009, 0.3522], ["Si", 0.8003, 0.099, 0.3521], ["Si", 0.9022, 0.8013, 0.3546], ["Si", 0.0031, 0.5023, 0.3556], ["C", 0.15, 0.05, 0.3201], ["C", 0.45, 0.15, 0.3201], ["C", 0.35, 0.45, 0.3201], ["C", 0.65, 0.55, 0.3201], ["C", 0.55, 0.85, 0.3201], ["C", 0.85, 0.95, 0.3201], ["C", 0.75, 0.25, 0.3201], ["C", 0.05, 0.35, 0.3201], ["C", 0.95, 0.65, 0.3201], ["C", 0.25, 0.75, 0.3201], ["Si", 0.0, 0.0, 0.2845], ["Si", 0.3, 0.1, 0.2845], ["Si", 0.2, 0.4, 0.2845], ["Si", 0.5, 0.5, 0.2845], ["Si", 0.4, 0.8, 0.2845], ["Si", 0.7, 0.9, 0.2845], ["Si", 0.6, 0.2, 0.2845], ["Si", 0.9, 0.3, 0.2845], ["Si", 0.8, 0.6, 0.2845], ["Si", 0.1, 0.7, 0.2845], ["C", 0.25, 0.25, 0.2489], ["C", 0.35, 0.95, 0.2489], ["C", 0.45, 0.65, 0.2489], ["C", 0.55, 0.35, 0.2489], ["C", 0.65, 0.05, 0.2489], ["C", 0.75, 0.75, 0.2489], ["C", 0.85, 0.45, 0.2489], ["C", 0.95, 0.15, 0.2489], ["C", 0.05, 0.85, 0.2489], ["C", 0.15, 0.55, 0.2489], ["Si", 0.1, 0.2, 0.2134], ["Si", 0.2, 0.9, 0.2134], ["Si", 0.3, 0.6, 0.2134], ["Si", 0.4, 0.3, 0.2134], ["Si", 0.5, 1.0, 0.2134], ["Si", 0.6, 0.7, 0.2134], ["Si", 0.7, 0.4, 0.2134], ["Si", 0.8, 0.1, 0.2134], ["Si", 0.9, 0.8, 0.2134], ["Si", 1.0, 0.5, 0.2134], ["C", 0.15, 0.05, 0.1778], ["C", 0.45, 0.15, 0.1778], ["C", 0.35, 0.45, 0.1778], ["C", 0.65, 0.55, 0.1778], ["C", 0.55, 0.85, 0.1778], ["C", 0.85, 0.95, 0.1778], ["C", 0.75, 0.25, 0.1778], ["C", 0.05, 0.35, 0.1778], ["C", 0.95, 0.65, 0.1778], ["C", 0.25, 0.75, 0.1778], ["Si", 0.0, 0.0, 0.1423], ["Si", 0.3, 0.1, 0.1423], ["Si", 0.2, 0.4, 0.1423], ["Si", 0.5, 0.5, 0.1423], ["Si", 0.4, 0.8, 0.1423], ["Si", 0.7, 0.9, 0.1423], ["Si", 0.6, 0.2, 0.1423], ["Si", 0.9, 0.3, 0.1423], ["Si", 0.8, 0.6, 0.1423], ["Si", 0.1, 0.7, 0.1423], ["C", 0.25, 0.25, 0.1067], ["C", 0.35, 0.95, 0.1067], ["C", 0.45, 0.65, 0.1067], ["C", 0.55, 0.35, 0.1067], ["C", 0.65, 0.05, 0.1067], ["C", 0.75, 0.75, 0.1067], ["C", 0.85, 0.45, 0.1067], ["C", 0.95, 0.15, 0.1067], ["C", 0.05, 0.85, 0.1067], ["C", 0.15, 0.55, 0.1067], ["Si", 0.1001, 0.2009, 0.0729], ["Si", 0.1999, 0.9009, 0.0716], ["Si", 0.3025, 0.6029, 0.0705], ["Si", 0.3992, 0.3036, 0.0732], ["Si", 0.4996, 0.9991, 0.0705], ["Si", 0.6, 0.6988, 0.0674], ["Si", 0.7012, 0.3995, 0.072], ["Si", 0.8009, 0.094, 0.0719], ["Si", 0.8958, 0.7956, 0.0691], ["Si", 0.9997, 0.4997, 0.071], ["C", 0.1479, 0.0534, 0.037], ["C", 0.449, 0.1561, 0.0379], ["C", 0.3521, 0.4495, 0.0366], ["C", 0.6512, 0.5422, 0.0332], ["C", 0.5465, 0.8532, 0.0282], ["C", 0.8448, 0.945, 0.0319], ["C", 0.7558, 0.2453, 0.0387], ["C", 0.0543, 0.3481, 0.0366], ["C", 0.9462, 0.6446, 0.0318], ["C", 0.2508, 0.7553, 0.0337], ["Si", 0.0018, 0.9964, 0.0017], ["Si", 0.2942, 0.1225, 0.0044], ["Si", 0.2022, 0.4058, 0.0021], ["Si", 0.5026, 0.4783, 0.9981], ["Si", 0.383, 0.8299, 0.9934], ["Si", 0.6908, 0.9218, 0.9908], ["Si", 0.6031, 0.2056, 0.0061], ["Si", 0.9089, 0.2809, 0.0037], ["Si", 0.8041, 0.5616, 0.9943], ["Si", 0.0998, 0.7011, 0.0004], ["O", 0.1857, 0.2357, 0.7273], ["O", 0.9727, 0.2143, 0.5404], ["O", 0.3649, 0.7328, 0.475], ["Mg", 0.0626, 0.3432, 0.7686], ["Ga", 0.5324, 0.6654, 0.8276], ["Mg", 0.7198, 0.346, 0.7402], ["O", 0.3405, 0.4487, 0.6318], ["O", 0.5318, 0.4501, 0.5639], ["Mg", 0.2632, 0.5112, 0.8285], ["O", 0.7918, 0.4517, 0.5219], ["O", 0.0281, 0.2385, 0.8233], ["O", 0.6898, 0.1985, 0.7844], ["Ga", 0.2317, 0.5207, 0.6765], ["Ga", 0.607, 0.0333, 0.7595], ["O", 0.0061, 0.9992, 0.7023], ["O", 0.2662, 0.9867, 0.658], ["O", 0.483, 0.1568, 0.448], ["Mg", 0.5201, 0.2206, 0.8184], ["Mg", 0.7843, 0.8846, 0.8324], ["O", 0.3624, 0.7726, 0.945], ["O", 0.5258, 0.33, 0.7165], ["Mg", 0.6372, 0.3992, 0.8994], ["O", 0.571, 0.3357, 0.9752], ["O", 0.3186, 0.2044, 0.5589], ["Mg", 0.4001, 0.6433, 0.612], ["O", 0.7952, 0.988, 0.629], ["O", 0.0365, 0.1721, 0.6375], ["Ga", 0.6584, 0.7339, 0.7423], ["Ga", 0.1557, 0.1147, 0.6858], ["Ga", 0.7267, 0.4635, 0.5782], ["O", 0.5542, 0.5638, 0.8759], ["O", 0.025, 0.0723, 0.471], ["O", 0.0361, 0.4626, 0.577], ["Mg", 0.32, 0.2467, 0.8748], ["O", 0.2491, 0.2615, 0.9756], ["O", 0.1448, 0.9521, 0.5573], ["Mg", 0.3445, 0.5519, 0.5099], ["Mg", 0.3537, 0.3301, 0.7477], ["Ga", 0.0294, 0.7214, 0.8476], ["O", 0.094, 0.7442, 0.7304], ["O", 0.0606, 0.8553, 0.9732], ["O", 0.6442, 0.0815, 0.9738], ["Mg", 0.0527, 0.0519, 0.8456], ["Mg", 0.2261, 0.8975, 0.9188], ["Ga", 0.4208, 0.3248, 0.5957], ["O", 0.5411, 0.2156, 0.8824], ["O", 0.0564, 0.5455, 0.8219], ["O", 0.2868, 0.0726, 0.4808], ["O", 0.7542, 0.6211, 0.9501], ["Mg", 0.6006, 0.8559, 0.5638], ["O", 0.7883, 0.6113, 0.6079], ["O", 0.1932, 0.4469, 0.4851], ["O", 0.551, 0.7882, 0.622], ["Mg", 0.3866, 0.9137, 0.834], ["Mg", 0.7534, 0.7809, 0.6444], ["O", 0.5564, 0.0227, 0.7011], ["O", 0.569, 0.8626, 0.4501], ["Mg", 0.9584, 0.592, 0.7191], ["O", 0.6155, 0.1815, 0.5258], ["O", 0.4256, 0.9401, 0.5464], ["O", 0.0086, 0.3454, 0.4502], ["O", 0.8279, 0.0513, 0.8653], ["Mg", 0.4432, 0.8666, 0.6756], ["Mg", 0.9465, 0.9265, 0.5827], ["O", 0.8151, 0.3909, 0.8638], ["Mg", 0.3011, 0.0228, 0.5954], ["Mg", 0.8287, 0.0953, 0.5052], ["Mg", 0.6188, 0.3765, 0.5052], ["Ga", 0.5775, 0.196, 0.6788], ["O", 0.3028, 0.6731, 0.5575], ["O", 0.766, 0.2208, 0.6917], ["O", 0.9952, 0.7813, 0.6237], ["O", 0.4808, 0.7656, 0.7293], ["O", 0.8245, 0.9513, 0.4492], ["O", 0.5796, 0.8421, 0.8527], ["Mg", 0.0251, 0.3962, 0.8674], ["Mg", 0.1371, 0.1213, 0.5211], ["O", 0.1524, 0.5525, 0.9747], ["Mg", 0.694, 0.1257, 0.5879], ["O", 0.5184, 0.1795, 0.6211], ["O", 0.9289, 0.6364, 0.4511], ["O", 0.6648, 0.5547, 0.4478], ["Ga", 0.8783, 0.0951, 0.6694], ["O", 0.0438, 0.5137, 0.6661], ["O", 0.4538, 0.047, 0.7931], ["O", 0.8393, 0.7042, 0.8555], ["O", 0.8654, 0.411, 0.9743], ["O", 0.3344, 0.9919, 0.974], ["O", 0.1189, 0.7789, 0.4798], ["O", 0.36, 0.3379, 0.8121], ["O", 0.2502, 0.4994, 0.7362], ["Mg", 0.6623, 0.0514, 0.9034], ["O", 0.2194, 0.4212, 0.8872], ["O", 0.1607, 0.733, 0.8892], ["O", 0.6558, 0.601, 0.7857], ["O", 0.9558, 0.1402, 0.9753], ["O", 0.8879, 0.443, 0.7568], ["Ga", 0.4432, 0.1095, 0.5192], ["O", 0.4405, 0.5381, 0.9557], ["Mg", 0.6798, 0.7143, 0.9017], ["Mg", 0.2885, 0.5917, 0.9196], ["Ga", 0.25, 0.8208, 0.5249], ["Mg", 0.8254, 0.2188, 0.8317], ["O", 0.7034, 0.8769, 0.9406], ["Ga", 0.9807, 0.5967, 0.6155], ["Mg", 0.9897, 0.4222, 0.515], ["O", 0.291, 0.7019, 0.664], ["O", 0.7484, 0.2462, 0.4484], ["Mg", 0.1264, 0.8229, 0.6714], ["O", 0.4552, 0.4385, 0.4695], ["O", 0.7841, 0.3011, 0.6039], ["O", 0.35, 0.6985, 0.812], ["Ga", 0.9726, 0.2933, 0.5961], ["Mg", 0.2944, 0.6963, 0.7475], ["O", 0.8, 0.7147, 0.7036], ["Mg", 0.8294, 0.5346, 0.8167], ["Mg", 0.956, 0.8755, 0.7511], ["O", 0.2451, 0.037, 0.8721], ["O", 0.0083, 0.8829, 0.8137], ["O", 0.7427, 0.8985, 0.768], ["O", 0.7705, 0.9563, 0.5477]]}, "structure_after_r2scan": {"lattice_angstrom": [[8.708, 4.354, 0.0], [-4.354, 8.708, 0.0], [0.0, 0.0, 30.608]], "sites_fractional": [["Si", 0.9772, 0.0026, 0.4279], ["Si", 0.3285, 0.1046, 0.4314], ["Si", 0.1683, 0.4022, 0.4351], ["Si", 0.5226, 0.4995, 0.427], ["Si", 0.4257, 0.7964, 0.4315], ["Si", 0.6996, 0.9001, 0.4199], ["Si", 0.613, 0.201, 0.4185], ["Si", 0.8875, 0.2975, 0.4193], ["Si", 0.8009, 0.6001, 0.4211], ["Si", 0.076, 0.7089, 0.4355], ["C", 0.2484, 0.2522, 0.3983], ["C", 0.3526, 0.9469, 0.3957], ["C", 0.4545, 0.6469, 0.3931], ["C", 0.5552, 0.3528, 0.3886], ["C", 0.6529, 0.0496, 0.3862], ["C", 0.7512, 0.7501, 0.3878], ["C", 0.8471, 0.4501, 0.3871], ["C", 0.9448, 0.1477, 0.3885], ["C", 0.0459, 0.854, 0.3945], ["C", 0.1475, 0.556, 0.3971], ["Si", 0.1016, 0.1992, 0.3571], ["Si", 0.1997, 0.8998, 0.3586], ["Si", 0.2986, 0.6004, 0.3587], ["Si", 0.3974, 0.3022, 0.3571], ["Si", 0.497, 0.9985, 0.3551], ["Si", 0.599, 0.6985, 0.3547], ["Si", 0.7, 0.4014, 0.3527], ["Si", 0.8013, 0.0992, 0.3525], ["Si", 0.903, 0.8016, 0.3551], ["Si", 0.0036, 0.5024, 0.3561], ["C", 0.15, 0.05, 0.3201], ["C", 0.45, 0.15, 0.3201], ["C", 0.35, 0.45, 0.3201], ["C", 0.65, 0.55, 0.3201], ["C", 0.55, 0.85, 0.3201], ["C", 0.85, 0.95, 0.3201], ["C", 0.75, 0.25, 0.3201], ["C", 0.05, 0.35, 0.3201], ["C", 0.95, 0.65, 0.3201], ["C", 0.25, 0.75, 0.3201], ["Si", 0.0, 0.0, 0.2845], ["Si", 0.3, 0.1, 0.2845], ["Si", 0.2, 0.4, 0.2845], ["Si", 0.5, 0.5, 0.2845], ["Si", 0.4, 0.8, 0.2845], ["Si", 0.7, 0.9, 0.2845], ["Si", 0.6, 0.2, 0.2845], ["Si", 0.9, 0.3, 0.2845], ["Si", 0.8, 0.6, 0.2845], ["Si", 0.1, 0.7, 0.2845], ["C", 0.25, 0.25, 0.2489], ["C", 0.35, 0.95, 0.2489], ["C", 0.45, 0.65, 0.2489], ["C", 0.55, 0.35, 0.2489], ["C", 0.65, 0.05, 0.2489], ["C", 0.75, 0.75, 0.2489], ["C", 0.85, 0.45, 0.2489], ["C", 0.95, 0.15, 0.2489], ["C", 0.05, 0.85, 0.2489], ["C", 0.15, 0.55, 0.2489], ["Si", 0.1, 0.2, 0.2134], ["Si", 0.2, 0.9, 0.2134], ["Si", 0.3, 0.6, 0.2134], ["Si", 0.4, 0.3, 0.2134], ["Si", 0.5, 1.0, 0.2134], ["Si", 0.6, 0.7, 0.2134], ["Si", 0.7, 0.4, 0.2134], ["Si", 0.8, 0.1, 0.2134], ["Si", 0.9, 0.8, 0.2134], ["Si", 1.0, 0.5, 0.2134], ["C", 0.15, 0.05, 0.1778], ["C", 0.45, 0.15, 0.1778], ["C", 0.35, 0.45, 0.1778], ["C", 0.65, 0.55, 0.1778], ["C", 0.55, 0.85, 0.1778], ["C", 0.85, 0.95, 0.1778], ["C", 0.75, 0.25, 0.1778], ["C", 0.05, 0.35, 0.1778], ["C", 0.95, 0.65, 0.1778], ["C", 0.25, 0.75, 0.1778], ["Si", 0.0, 0.0, 0.1423], ["Si", 0.3, 0.1, 0.1423], ["Si", 0.2, 0.4, 0.1423], ["Si", 0.5, 0.5, 0.1423], ["Si", 0.4, 0.8, 0.1423], ["Si", 0.7, 0.9, 0.1423], ["Si", 0.6, 0.2, 0.1423], ["Si", 0.9, 0.3, 0.1423], ["Si", 0.8, 0.6, 0.1423], ["Si", 0.1, 0.7, 0.1423], ["C", 0.25, 0.25, 0.1067], ["C", 0.35, 0.95, 0.1067], ["C", 0.45, 0.65, 0.1067], ["C", 0.55, 0.35, 0.1067], ["C", 0.65, 0.05, 0.1067], ["C", 0.75, 0.75, 0.1067], ["C", 0.85, 0.45, 0.1067], ["C", 0.95, 0.15, 0.1067], ["C", 0.05, 0.85, 0.1067], ["C", 0.15, 0.55, 0.1067], ["Si", 0.1001, 0.201, 0.0728], ["Si", 0.2002, 0.9008, 0.0714], ["Si", 0.3027, 0.603, 0.0704], ["Si", 0.3991, 0.3038, 0.0732], ["Si", 0.4997, 0.999, 0.0704], ["Si", 0.6005, 0.6989, 0.0675], ["Si", 0.701, 0.3996, 0.0719], ["Si", 0.8007, 0.0945, 0.0718], ["Si", 0.8964, 0.7958, 0.0691], ["Si", 0.9999, 0.4997, 0.0709], ["C", 0.1481, 0.0534, 0.0375], ["C", 0.449, 0.1561, 0.0385], ["C", 0.3521, 0.4496, 0.0371], ["C", 0.6518, 0.5427, 0.0339], ["C", 0.5478, 0.8535, 0.0291], ["C", 0.8452, 0.9455, 0.0329], ["C", 0.755, 0.2457, 0.0392], ["C", 0.0538, 0.3484, 0.037], ["C", 0.9474, 0.6446, 0.0326], ["C", 0.2515, 0.7552, 0.0341], ["Si", 0.0017, 0.9968, 0.0024], ["Si", 0.2945, 0.1224, 0.005], ["Si", 0.2022, 0.4058, 0.0027], ["Si", 0.5035, 0.4791, 0.999], ["Si", 0.3854, 0.8297, 0.994], ["Si", 0.6926, 0.9215, 0.9918], ["Si", 0.6023, 0.2053, 0.0066], ["Si", 0.9077, 0.2816, 0.0042], ["Si", 0.8054, 0.5628, 0.9956], ["Si", 0.1003, 0.7011, 0.0009], ["O", 0.2012, 0.2308, 0.7293], ["O", 0.9794, 0.2109, 0.5414], ["O", 0.3686, 0.7334, 0.476], ["Mg", 0.0768, 0.3388, 0.7692], ["Ga", 0.5467, 0.6668, 0.8292], ["Mg", 0.7362, 0.3417, 0.741], ["O", 0.3548, 0.444, 0.634], ["O", 0.5443, 0.4479, 0.5664], ["Mg", 0.2777, 0.5086, 0.8286], ["O", 0.7996, 0.4523, 0.5238], ["O", 0.0431, 0.2367, 0.8248], ["O", 0.707, 0.195, 0.7858], ["Ga", 0.2466, 0.5187, 0.6781], ["Ga", 0.6231, 0.0308, 0.7601], ["O", 0.022, 0.9971, 0.7034], ["O", 0.281, 0.9838, 0.659], ["O", 0.4853, 0.1568, 0.4486], ["Mg", 0.5355, 0.2181, 0.8187], ["Mg", 0.8011, 0.8837, 0.8332], ["O", 0.3688, 0.7746, 0.9454], ["O", 0.5419, 0.3246, 0.718], ["Mg", 0.6512, 0.3972, 0.8986], ["O", 0.5686, 0.3358, 0.9764], ["O", 0.3289, 0.2027, 0.5605], ["Mg", 0.4136, 0.6388, 0.613], ["O", 0.8117, 0.9836, 0.6302], ["O", 0.053, 0.1739, 0.6393], ["Ga", 0.6727, 0.7315, 0.7436], ["Ga", 0.1715, 0.1123, 0.6869], ["Ga", 0.7385, 0.4598, 0.5805], ["O", 0.5674, 0.5641, 0.8775], ["O", 0.0306, 0.0691, 0.4716], ["O", 0.0487, 0.4587, 0.5779], ["Mg", 0.3337, 0.2459, 0.8743], ["O", 0.2481, 0.261, 0.9769], ["O", 0.1528, 0.9492, 0.5582], ["Mg", 0.3471, 0.5508, 0.5105], ["Mg", 0.3687, 0.3276, 0.7483], ["Ga", 0.0422, 0.7195, 0.8482], ["O", 0.109, 0.7416, 0.7316], ["O", 0.0605, 0.8553, 0.975], ["O", 0.6438, 0.08, 0.9751], ["Mg", 0.0684, 0.0491, 0.8455], ["Mg", 0.2337, 0.8988, 0.919], ["Ga", 0.4338, 0.321, 0.5973], ["O", 0.5562, 0.2133, 0.8829], ["O", 0.0709, 0.5443, 0.8233], ["O", 0.2919, 0.0708, 0.4821], ["O", 0.7603, 0.6265, 0.9519], ["Mg", 0.6088, 0.8507, 0.5638], ["O", 0.8027, 0.6047, 0.6112], ["O", 0.1973, 0.4448, 0.4853], ["O", 0.5643, 0.7848, 0.6227], ["Mg", 0.4007, 0.9133, 0.8346], ["Mg", 0.766, 0.7769, 0.6458], ["O", 0.5715, 0.0182, 0.7021], ["O", 0.5708, 0.8625, 0.4503], ["Mg", 0.9731, 0.5889, 0.7204], ["O", 0.6236, 0.1788, 0.5268], ["O", 0.4343, 0.9381, 0.5474], ["O", 0.0105, 0.3449, 0.4507], ["O", 0.8437, 0.0489, 0.8673], ["Mg", 0.458, 0.8618, 0.6765], ["Mg", 0.9565, 0.9174, 0.5827], ["O", 0.83, 0.3894, 0.8653], ["Mg", 0.3095, 0.0195, 0.5962], ["Mg", 0.8333, 0.0924, 0.5062], ["Mg", 0.6265, 0.3763, 0.5069], ["Ga", 0.5936, 0.1915, 0.6798], ["O", 0.3129, 0.6717, 0.5589], ["O", 0.7816, 0.2147, 0.6934], ["O", 0.0126, 0.7764, 0.6241], ["O", 0.4948, 0.7621, 0.7309], ["O", 0.8264, 0.9515, 0.4498], ["O", 0.5942, 0.8442, 0.8547], ["Mg", 0.04, 0.3951, 0.868], ["Mg", 0.1424, 0.1172, 0.5219], ["O", 0.1544, 0.5529, 0.9758], ["Mg", 0.7064, 0.1204, 0.5892], ["O", 0.5322, 0.1765, 0.6225], ["O", 0.9295, 0.6382, 0.4514], ["O", 0.6677, 0.555, 0.4487], ["Ga", 0.8953, 0.0926, 0.6698], ["O", 0.0589, 0.5108, 0.6678], ["O", 0.4699, 0.0448, 0.7939], ["O", 0.8523, 0.7023, 0.8571], ["O", 0.8631, 0.4116, 0.9753], ["O", 0.3349, 0.9917, 0.975], ["O", 0.1235, 0.7722, 0.4812], ["O", 0.3754, 0.3357, 0.813], ["O", 0.2648, 0.497, 0.738], ["Mg", 0.6726, 0.0464, 0.9028], ["O", 0.2337, 0.4202, 0.8882], ["O", 0.1655, 0.7331, 0.8919], ["O", 0.6703, 0.6014, 0.7879], ["O", 0.9554, 0.1408, 0.9765], ["O", 0.9025, 0.4405, 0.7585], ["Ga", 0.4503, 0.108, 0.5203], ["O", 0.4441, 0.5446, 0.9574], ["Mg", 0.6931, 0.7161, 0.9022], ["Mg", 0.2954, 0.5936, 0.9197], ["Ga", 0.2572, 0.8185, 0.5258], ["Mg", 0.8403, 0.2164, 0.8335], ["O", 0.7113, 0.8777, 0.9418], ["Ga", 0.9952, 0.5919, 0.617], ["Mg", 0.9964, 0.4188, 0.5162], ["O", 0.3066, 0.6994, 0.6654], ["O", 0.75, 0.2469, 0.4488], ["Mg", 0.1417, 0.82, 0.6722], ["O", 0.4612, 0.4382, 0.4715], ["O", 0.7967, 0.2962, 0.6058], ["O", 0.3636, 0.6978, 0.8143], ["Ga", 0.9851, 0.2896, 0.597], ["Mg", 0.3082, 0.6942, 0.7489], ["O", 0.8151, 0.7125, 0.7053], ["Mg", 0.8429, 0.533, 0.8178], ["Mg", 0.9694, 0.8721, 0.7514], ["O", 0.2596, 0.0366, 0.8726], ["O", 0.0207, 0.8805, 0.8144], ["O", 0.7571, 0.8956, 0.7696], ["O", 0.7789, 0.9523, 0.5489]]}, "definitions": "The barrier for holes is the channel's valence edge less the insulator's, and that for electrons is the insulator's conduction edge less the channel's. By our own rule, the glass's valence edge passes over one filled level for every 20 anions, which in oxides usually puts it 0.2 to 0.7 eV under the highest, and with nitrogen can put it further. Its conduction edge passes over up to as many empty levels that are spread over fewer than ten atoms.", "run_times": ["r²SCAN and HSE06 on the channel's crystal in our DFT code (8 atoms): 9 s on 16 vCPUs (AMD EPYC).", "melt, quench and vibrations of the glass with PET-MAD, 6 runs (129 atoms): 2,548 to 2,621 s each on 4 vCPUs (AMD EPYC).", "r²SCAN relaxation of the glass in our DFT code, 6 runs (129 atoms): 105 to 604 s each on 16 vCPUs (AMD EPYC, Intel Xeon).", "levels of the glass in our DFT code, once with HSE06 and twice with dielectric-dependent PBE0, 6 runs (129 atoms): 422 to 652 s each on 16 vCPUs (AMD EPYC, Intel Xeon).", "melt and quench of the insulator on the channel with PET-MAD, 10 runs (251 atoms): 547 to 1,607 s each on 16 vCPUs (AMD EPYC, Intel Xeon).", "r²SCAN relaxation of the stack in our DFT code, 10 runs (251 atoms): 83 to 375 s each on 16 vCPUs (AMD EPYC, Intel Xeon)."]}